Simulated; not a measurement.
{"formula": "TaS2", "space_group": "R3m", "property": "one free layer's structure and bands, and the energy to peel it off the crystal", "of": {"layer": "kind 2 of 2"}, "method": {"name": "r²SCAN+rVV10", "program": "dft", "known_error": "Layers with moments or a Hubbard U are all but untested against measurement, and in our tests of r²SCAN+rVV10 on others its exfoliation energies lay within the wide scatter of measurements for three crystals and 35% under the one measurement for a fourth, and of gapless layers only graphene has been compared, whose work function it put 0.3 eV too low."}, "notes": ["The layer's values leave out spin–orbit coupling.", "The free layer keeps the order of spins that it has within the crystal, and no other was tried.", "r²SCAN can give a metal moments that the real one lacks, so the layer's may be false, and so may the bands that it has with them.", "The crystal has layers of more than one kind, which stay unlike when they are free, so the energies and the spacing are their means.", "The shortest contact between the crystal's layers is S–S.", "The layer was relaxed with about 14 Å of vacuum between its images, keeping its symmetry, and wasn't tested for distortions or unstable vibrations. Its cell is converged to about 0.3% by its stress, with any steps made between relaxations in fixed cells.", "The space group and the ground state are the bulk crystal's, as are the sizes of the errors in the later notes, though their warnings about the method hold for the layer too."], "caution": "The crystal's structure or ground state is in some doubt; see the notes after the results.", "values": {"exfoliation_energy_meV_per_Å2": 24.3, "exfoliation_energy_meV_per_atom": 78, "layer_band_gap_eV": 0.0, "layer_states_at_fermi_level_per_eV_per_atom": 0.58, "layer_work_function_eV": 5.94, "layer_magnetic_order": "ferromagnetic", "layer_net_moment_μB_per_formula_unit": 0.7, "layer_thickness_between_outermost_nuclei_Å": 3.11, "layer_strain_when_freed_percent": -0.4, "layer_spacing_in_the_crystal_Å": 6.0, "shortest_contact_between_layers_Å": 3.49}, "structure": {"free_layer": {"layer_group_in_its_standard_setting": "p-6m2", "cell": {"a": 3.33, "b": 3.33, "gamma": 120.0}, "columns": ["element", "x", "y", "height_Å", "moment_within_its_sphere_μB"], "atoms": [["Ta", 0.6667, 0.3333, 0.0, 0.32], ["S", 0.0, 0.0, -1.555, 0.03], ["S", 0.0, 0.0, 1.555, 0.03]], "relaxed_in": "r²SCAN+rVV10"}, "bulk_crystal": {"cell": {"a": 3.344, "c": 36.008}, "sites": [["Ta", "3a", 0, 0, 0], ["Ta", "3a", 0, 0, 0.166], ["S", "3a", 0, 0, 0.2909], ["S", "3a", 0, 0, 0.4564], ["S", "3a", 0, 0, 0.5423], ["S", "3a", 0, 0, 0.7091]], "relaxed_in": "r²SCAN+rVV10", "starting_structure": "a calculated one from the Materials Project"}}, "ground_state": {"method": "r²SCAN+rVV10", "program": "dft", "energy_above_hull_meV_per_atom": 6, "magnetic_order": "ferromagnetic"}, "notes_on_the_results": {"notes": ["The remaining notes are on the crystal's structure and ground state.", "The crystal lies 6 meV per atom above another structure of this formula, a measured one (COD 9007815) in space group P6_3/mmc.", "DFT often gives a metal weak moments that the real one lacks, so this one's may not be real."]}, "run_times": {"this_property": ["r²SCAN+rVV10 single point, 9 runs (6 atoms, 1,734 k-points, spin-polarised): 59 s to 4.5 min each on 16 vCPUs, summing to 21 min.", "r²SCAN+rVV10 single point, 6 runs (3 atoms, 289 k-points, cell with vacuum): from 8 s to 37 s (spin-polarised) on 4 vCPUs, summing to 2.3 min.", "r²SCAN+rVV10 relaxation in a fixed cell, 6 runs (3 atoms, 289 k-points, cell with vacuum): from 8 s (3 steps) to 94 s (spin-polarised, 4 steps) on 4 vCPUs, summing to 4.1 min.", "r²SCAN+rVV10 single point with band energies, 3 runs (3 atoms, 289 k-points, cell with vacuum): from 7 s (bands at 168 k-points) to 25 s (bands at 76 k-points, spin-polarised) on 4 vCPUs (AMD EPYC), summing to 57 s.", "r²SCAN+rVV10 single point with band energies (3 atoms, 289 k-points, bands at 138 k-points, spin-polarised, cell with vacuum): 24 s on 16 vCPUs (AMD EPYC).", "Together these used 6.3 vCPU-hours."]}}